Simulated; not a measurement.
{"material": "amorphous SiO₂/largely crystalline HfO₂ with an oxide layer of 75% Ti and 25% Pm", "family": "dipole layers between amorphous silica and largely crystalline hafnia", "design": {"dopant": "Ti", "codopant": "Pm", "share": 25}, "added_cations_1e14_per_cm2": {"Pm": 1.81, "Ti": 5.44}, "method": "Learned potentials made this structure. NEP89 quenched the two films, and PET-MAD relaxed them, and then, with every mass set to 25 u, melted the middle of the stack at 5000 K, held it at 3200 K for 4.5 ps, cooled it to 1400 K in 9 ps and then to 100 K, and relaxed it. r²SCAN in our DFT code at 500 eV (PAW, Γ point, dipole correction) then relaxed it for up to 12 steps, towards 0.12 eV/Å. Atoms tagged 0 stayed where the potentials put them, and those tagged 2 moved as one body. The undoped stacks' and crystalline oxides' values were calculated beforehand in our DFT code, with the same PAW files. A threshold shift is the vacuum step of a blank, which is the same stack with a layer of HfO₂, less this stack's. The learned potential is poor for open 4f shells, so it melted La in place of Pm, and only the DFT relaxation tells the two apart. There Pm is trivalent, with its 4f electrons held in the core, so their levels are left out of the gap.", "check_against_measurements": "This method missed its check: for six elements, differences between mean shifts were 0.32 V off, where 0.25 was allowed and predicting no change gives 0.44. That supports a large change's direction, and not its size. The other quantities are unchecked. No measured shift was compared for Pm. Measured with Ti alone, in other stacks: about +0.25 V for 1 nm of its oxide (Maeng et al., Applied Physics Letters 96, 082905, 2010).", "limits": "There is no silicon channel, gate metal or fixed charge, and the layer was put at the interface by hand. The potentials have no explicit long-range electrostatics. PET-MAD's energies favour large dipoles more than r²SCAN's do, so it probably exaggerates differences between layers. The slab's free faces can set its gap. The melt's height is fixed by an assumed volume for each oxide, which the added thickness mostly repeats.", "note": "This is one small glass. Its step scatters from glass to glass by 0.6 to 1.2 V, depending on the layer, so only the mean of many is a prediction. A state's shares are as our DFT code divides it among the atoms, and another division would give other shares.", "caution": "Some of these results are doubtful; see the notes after them.", "zero_of_the_shifts": "The blank only adds HfO₂ to HfO₂, which should shift nothing, yet its vacuum step lies 0.26 ± 0.05 V from that of the stack with no layer, for an unknown cause. So the zero of these shifts is unsure by about that much, and those from the blank were mostly more negative than the measured ones. This layer's mean shift is negative from the blank and positive from the stack with no layer, so the calculation doesn't show which way it moves a threshold.", "threshold_shift_of_all_cells_V": {"mean": -0.133, "standard_error": 0.073, "cells": 127, "mean_from_the_stack_with_no_layer": 0.135}, "r2SCAN": {"vacuum_step_hafnia_less_silica_eV": 0.067, "slab_gap_eV": 3.103, "highest_filled_state_shares": {"Si": 0.01, "O": 0.95, "Hf": 0.04, "Ti": 0.01, "Pm": 0.0}, "lowest_empty_state_shares": {"Si": 0.01, "O": 0.18, "Hf": 0.01, "Ti": 0.8, "Pm": 0.0}, "threshold_shift_V": -1.314, "largest_force_left_eV_per_angstrom": 0.094, "dopants": {"Pm": {"effective_coordination_number": 4.24, "oxygen_bond_angstrom": 2.268, "share_of_its_oxygens_on_Si": 0.67, "share_of_its_oxygens_on_Hf": 0.33}, "Ti": {"effective_coordination_number": 4.79, "oxygen_bond_angstrom": 1.9, "share_of_its_oxygens_on_Si": 0.25, "share_of_its_oxygens_on_Hf": 0.62}}, "Si_O_Si_bridges": 40, "oxygens_on_one_Si": 15, "O_O_bonds": 0}, "structure_from_the_learned_potentials": {"cell_angstrom": [10.5, 10.5, 29.0], "elements": "Si O O O O O O Si O Si O O Si O Si Si O O O O O O O Si O Si Si Si O Si O O Si O Si O O O Si Si O O O O O O Si Si O O O O O O Si Si O O O O O Si Si O O O O Si O Si O Si Hf O O Hf O O Hf Hf Hf O O Hf O O Hf O O O O O O Hf Hf O O Hf O O O O O O O O Hf O O Hf O O Hf Hf O O Hf O O O O O O Hf O Hf O O O Hf O O O Hf Hf Hf Hf O O O O O Hf Hf Ti O Ti O O O Ti O Ti Pm O O O O O O Ti O Pm O O Ti O", "tags": "11101010101011101001100101010110001111101001011000011100110100110100000121111222111222112121221211121112111222122122121122212111121221212121222211111111111111111111111", "positions_angstrom": [[7.702, 2.678, 13.92], [1.472, 2.062, 11.546], [0.367, 4.321, 10.422], [4.388, 4.452, 6.105], [4.203, 6.701, 14.092], [7.135, 4.186, 6.038], [8.823, 1.53, 14.216], [8.097, 5.47, 6.414], [3.863, 3.089, 12.172], [2.338, 1.19, 5.85], [6.694, 1.637, 9.812], [5.652, 2.505, 7.483], [5.593, 7.607, 9.725], [7.21, 6.811, 9.866], [8.827, 5.118, 15.555], [0.326, 8.301, 8.475], [8.264, 8.599, 11.824], [5.387, 7.601, 8.083], [7.51, 8.94, 7.016], [5.716, 10.427, 12.884], [2.752, 7.0, 16.366], [2.685, 3.723, 7.818], [7.8, 0.941, 7.607], [0.146, 5.346, 11.698], [9.202, 10.196, 5.461], [7.705, 2.562, 10.773], [0.176, 9.542, 5.792], [0.675, 4.164, 14.362], [9.549, 5.746, 5.713], [3.117, 1.95, 11.31], [9.315, 6.212, 11.324], [5.148, 8.707, 5.821], [6.307, 1.23, 8.254], [0.181, 9.492, 7.407], [0.292, 2.688, 10.582], [4.481, 0.432, 19.645], [9.482, 8.141, 9.414], [4.597, 6.558, 10.332], [7.334, 5.217, 9.134], [5.132, 10.328, 6.077], [8.029, 4.232, 14.37], [1.743, 5.409, 5.877], [5.978, 4.854, 8.319], [10.477, 4.245, 12.867], [0.517, 6.892, 7.684], [3.697, 0.447, 11.374], [3.392, 8.063, 13.766], [0.481, 6.482, 6.11], [0.49, 7.967, 5.325], [2.345, 2.781, 5.392], [3.814, 0.568, 5.532], [5.558, 9.072, 10.438], [1.649, 8.328, 9.358], [7.295, 2.619, 12.316], [2.765, 4.144, 6.247], [6.256, 7.944, 6.752], [7.623, 4.104, 10.22], [3.869, 8.565, 12.312], [8.501, 5.274, 7.989], [3.367, 2.267, 9.713], [6.557, 0.323, 5.415], [7.849, 10.387, 6.345], [4.767, 9.782, 11.752], [9.282, 2.124, 10.758], [1.267, 0.123, 5.22], [1.441, 6.259, 11.712], [5.297, 0.058, 7.703], [2.272, 2.344, 8.563], [1.971, 1.234, 7.433], [5.749, 4.013, 6.929], [7.004, 6.656, 6.134], [8.694, 7.58, 10.721], [9.837, 2.063, 23.345], [6.404, 9.597, 15.166], [2.003, 2.37, 18.194], [0.422, 9.14, 19.611], [8.611, 0.065, 16.462], [3.439, 3.812, 23.771], [1.997, 7.311, 22.25], [4.588, 5.56, 23.337], [3.297, 0.74, 17.922], [6.657, 9.103, 17.966], [4.342, 7.306, 19.833], [9.835, 5.562, 23.353], [5.837, 5.561, 21.753], [5.879, 0.31, 23.719], [0.545, 1.984, 19.574], [9.908, 1.702, 17.876], [8.688, 7.314, 23.78], [1.774, 0.321, 16.552], [8.691, 0.319, 23.779], [1.789, 0.218, 19.845], [8.688, 3.811, 23.775], [4.586, 9.058, 23.343], [7.966, 7.219, 18.035], [0.587, 9.056, 21.768], [4.104, 5.411, 18.048], [8.275, 3.873, 18.555], [1.465, 7.294, 20.106], [0.63, 3.814, 23.718], [6.915, 7.343, 19.99], [6.315, 2.101, 14.601], [6.938, 3.861, 20.184], [3.115, 9.059, 21.956], [4.788, 0.448, 16.529], [3.93, 9.042, 18.018], [1.695, 8.904, 15.803], [8.366, 2.064, 21.956], [0.631, 0.312, 23.718], [7.252, 7.313, 22.246], [1.648, 5.356, 18.379], [3.439, 7.31, 23.77], [9.838, 9.062, 23.355], [5.553, 5.607, 19.661], [8.365, 9.065, 21.969], [3.111, 5.561, 21.954], [8.332, 0.259, 18.411], [0.594, 2.061, 21.762], [8.336, 6.582, 16.108], [4.395, 2.506, 18.093], [0.585, 5.565, 21.766], [3.118, 2.06, 21.961], [5.88, 3.817, 23.718], [5.696, 2.114, 19.654], [3.44, 0.309, 23.774], [5.453, 9.102, 19.661], [9.434, 6.045, 18.921], [3.633, 1.657, 14.437], [1.794, 3.777, 20.203], [7.253, 0.314, 22.251], [9.762, 0.351, 19.922], [8.364, 5.564, 21.965], [5.879, 7.307, 23.714], [2.799, 7.159, 18.41], [7.25, 3.814, 22.246], [10.32, 1.11, 15.933], [4.586, 2.061, 23.35], [9.868, 3.706, 19.771], [5.84, 2.067, 21.767], [6.932, 5.422, 18.199], [0.629, 7.313, 23.728], [5.84, 9.057, 21.761], [2.001, 3.81, 22.245], [2.002, 0.31, 22.247], [5.334, 9.042, 16.487], [10.377, 5.372, 15.098], [4.296, 6.058, 15.792], [3.761, 9.166, 15.005], [8.866, 4.03, 16.732], [4.411, 3.884, 20.094], [0.438, 5.361, 19.731], [2.267, 4.405, 14.233], [3.128, 3.857, 18.746], [2.468, 6.27, 9.789], [0.045, 9.762, 14.992], [9.169, 8.765, 18.651], [7.265, 2.098, 18.351], [6.941, 0.222, 20.1], [4.732, 4.347, 15.257], [5.548, 7.195, 16.475], [3.766, 3.408, 14.035], [1.81, 8.03, 13.981], [8.383, 9.661, 14.008], [0.51, 2.752, 15.075], [0.76, 2.302, 9.102], [5.193, 0.69, 14.654], [1.271, 8.506, 17.847]]}, "structure_after_r2SCAN": {"cell_angstrom": [10.5, 10.5, 29.0], "elements": "Si O O O O O O Si O Si O O Si O Si Si O O O O O O O Si O Si Si Si O Si O O Si O Si O O O Si Si O O O O O O Si Si O O O O O O Si Si O O O O O Si Si O O O O Si O Si O Si Hf O O Hf O O Hf Hf Hf O O Hf O O Hf O O O O O O Hf Hf O O Hf O O O O O O O O Hf O O Hf O O Hf Hf O O Hf O O O O O O Hf O Hf O O O Hf O O O Hf Hf Hf Hf O O O O O Hf Hf Ti O Ti O O O Ti O Ti Pm O O O O O O Ti O Pm O O Ti O", "tags": "11101010101011101001100101010110001111101001011000011100110100110100000121111222111222112121221211121112111222122122121122212111121221212121222211111111111111111111111", "positions_angstrom": [[7.179, 2.296, 13.839], [1.275, 1.909, 11.48], [0.184, 4.242, 10.418], [4.388, 4.452, 6.105], [3.554, 6.268, 13.966], [7.135, 4.186, 6.038], [8.228, 1.086, 14.132], [8.097, 5.47, 6.414], [3.625, 2.797, 12.264], [2.338, 1.19, 5.85], [6.607, 1.568, 9.796], [5.652, 2.505, 7.483], [5.484, 7.446, 9.709], [7.15, 6.733, 9.869], [8.252, 4.645, 15.523], [0.326, 8.301, 8.475], [8.056, 8.519, 11.759], [5.387, 7.601, 8.083], [7.51, 8.94, 7.016], [5.293, 10.046, 12.91], [1.988, 6.512, 16.19], [2.685, 3.723, 7.818], [7.8, 0.941, 7.607], [0.048, 5.219, 11.734], [9.202, 10.196, 5.461], [7.587, 2.481, 10.756], [0.176, 9.542, 5.792], [0.206, 3.784, 14.425], [9.549, 5.746, 5.713], [2.909, 1.73, 11.299], [9.312, 6.216, 11.327], [5.148, 8.707, 5.821], [6.307, 1.23, 8.254], [0.181, 9.492, 7.407], [0.158, 2.609, 10.508], [3.613, -0.134, 19.518], [9.455, 8.109, 9.4], [4.48, 6.332, 10.17], [7.333, 5.167, 9.142], [5.132, 10.328, 6.077], [7.546, 3.832, 14.257], [1.743, 5.409, 5.877], [5.978, 4.854, 8.319], [10.248, 4.12, 12.872], [0.517, 6.892, 7.684], [3.383, 0.193, 11.298], [2.768, 7.642, 13.607], [0.481, 6.482, 6.11], [0.49, 7.967, 5.325], [2.345, 2.781, 5.392], [3.814, 0.568, 5.532], [5.277, 8.846, 10.494], [1.62, 8.308, 9.397], [6.981, 2.366, 12.217], [2.765, 4.144, 6.247], [6.256, 7.944, 6.752], [7.566, 4.039, 10.234], [3.38, 8.251, 12.217], [8.501, 5.274, 7.989], [3.296, 2.186, 9.757], [6.557, 0.323, 5.415], [7.849, 10.387, 6.345], [4.357, 9.466, 11.744], [9.153, 2.035, 10.698], [1.267, 0.123, 5.22], [1.451, 5.965, 11.755], [5.297, 0.058, 7.703], [2.272, 2.344, 8.563], [1.971, 1.234, 7.433], [5.749, 4.013, 6.929], [7.004, 6.656, 6.134], [8.637, 7.541, 10.696], [8.914, 1.468, 23.176], [5.706, 9.075, 15.11], [1.165, 1.784, 18.046], [-0.44, 8.559, 19.438], [7.894, -0.463, 16.269], [2.516, 3.217, 23.602], [1.074, 6.716, 22.081], [3.664, 4.965, 23.168], [2.493, 0.188, 17.799], [5.85, 8.565, 17.831], [3.453, 6.732, 19.634], [8.912, 4.968, 23.184], [4.914, 4.966, 21.584], [4.956, -0.285, 23.55], [-0.315, 1.41, 19.417], [9.102, 1.156, 17.703], [7.764, 6.719, 23.611], [1.06, -0.199, 16.345], [7.768, -0.276, 23.61], [0.917, -0.362, 19.68], [7.765, 3.216, 23.606], [3.663, 8.463, 23.174], [7.083, 6.669, 17.892], [-0.336, 8.461, 21.599], [3.247, 4.836, 17.856], [7.402, 3.292, 18.394], [0.575, 6.713, 19.926], [-0.293, 3.219, 23.549], [6.014, 6.764, 19.819], [5.773, 1.737, 14.499], [6.042, 3.271, 20.008], [2.192, 8.464, 21.787], [4.137, -0.054, 16.477], [3.124, 8.513, 17.836], [0.941, 8.402, 15.619], [7.443, 1.469, 21.787], [-0.292, -0.282, 23.549], [6.329, 6.718, 22.077], [0.782, 4.793, 18.214], [2.516, 6.716, 23.601], [8.915, 8.467, 23.186], [4.673, 5.025, 19.478], [7.442, 8.47, 21.8], [2.188, 4.966, 21.785], [7.501, -0.317, 18.217], [-0.33, 1.467, 21.593], [7.645, 6.069, 16.015], [3.56, 1.952, 17.937], [-0.338, 4.97, 21.597], [2.195, 1.465, 21.792], [4.957, 3.222, 23.549], [4.851, 1.528, 19.49], [2.516, -0.286, 23.605], [4.59, 8.528, 19.497], [8.552, 5.494, 18.815], [3.116, 1.196, 14.382], [0.899, 3.197, 20.028], [6.33, -0.281, 22.082], [8.891, -0.22, 19.736], [7.441, 4.969, 21.796], [4.956, 6.712, 23.545], [1.917, 6.579, 18.234], [6.327, 3.219, 22.077], [9.639, 0.644, 15.796], [3.663, 1.466, 23.181], [8.981, 3.125, 19.614], [4.917, 1.472, 21.598], [6.084, 4.837, 18.036], [-0.294, 6.718, 23.559], [4.917, 8.462, 21.592], [1.078, 3.216, 22.076], [1.079, -0.285, 22.078], [4.533, 8.504, 16.344], [9.837, 4.916, 15.207], [3.556, 5.555, 15.665], [3.071, 8.696, 14.892], [8.191, 3.508, 16.644], [3.511, 3.321, 19.933], [-0.457, 4.786, 19.574], [1.822, 3.986, 14.501], [2.249, 3.292, 18.588], [2.332, 6.259, 9.839], [-0.688, 9.281, 14.816], [8.32, 8.185, 18.482], [6.427, 1.514, 18.17], [6.069, -0.348, 19.927], [4.325, 3.924, 15.219], [4.795, 6.652, 16.422], [3.316, 2.971, 14.096], [1.175, 7.634, 13.758], [7.673, 9.311, 13.948], [-0.097, 2.306, 14.941], [0.727, 2.338, 9.034], [4.672, 0.286, 14.685], [0.454, 7.991, 17.666]]}, "notes_on_the_results": {"known_limit": "Where our DFT code holds a lanthanide's 4f shell in the core, it uses pslibrary's PAW files with an added f projector. That projector was set by agreement with VASP, so a repeat in VASP isn't wholly independent. "}, "run_times": ["melt and quench of 2 cells with the learned potential PET-MAD, 64 runs (167 atoms): 2,032 to 8,424 s each on 4 vCPUs (AMD EPYC, Intel Xeon).", "r²SCAN relaxation in our DFT code, 128 runs (167 atoms): 123 to 1,285 s each on 16 vCPUs (AMD EPYC, Intel Xeon).", "HSE06 single point in our DFT code, 4 runs (167 atoms): 502 to 1,219 s each on 16 vCPUs (AMD EPYC, Intel Xeon)."]}